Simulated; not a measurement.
{"formula": "AgGaS2", "space_group": "I-42d", "property": "the gap and the moments in a hybrid functional", "method": {"name": "a hybrid functional, starting from the crystal as relaxed in r²SCAN", "program": "dft", "settings": {"hybrid": "PBE0"}, "run_in": "PBE0", "as_run": ["The DFT code calculated the crystal as relaxed in r²SCAN, with no atom moved, in PBE0, which has 25% exact exchange at every range, with the rest of exchange and correlation from PBE."], "in_general": "Bands and any moments are made self-consistent in the hybrid from the ground state's magnetic order, with atoms held and without spin–orbit coupling. The less a crystal screens, the more exact exchange it needs. In our tests against 125 nonmagnetic solids' measured gaps, HSE06 was mostly nearer where PBE0 gave under 5 eV, which averaged 0.5 too wide. PBE0 was nearer above. Beyond 6.5 eV both fell short. The DFT code gives the levels and the moments, and our own scripts find the band edges among them."}, "notes": ["The DFT code calculated the crystal as relaxed in r²SCAN, with no atom moved, in PBE0, which has 25% exact exchange at every range, with the rest of exchange and correlation from PBE."], "values": {"band_gap_by_PBE0_in_eV": 2.91}, "structure": {"cell": {"a": 5.758, "c": 10.384}, "sites": [["Ag", "4a", 0, 0, 0], ["Ga", "4b", 0, 0, 0.5], ["S", "8d", 0.2894, 0.25, 0.125]], "relaxed_in": "r²SCAN", "starting_structure": "a measured one from the Crystallography Open Database"}, "notes_on_the_results": {"notes": ["Band gap (PBE0): 2.91 eV, direct, at Γ. r²SCAN's own gap is 1.57 eV, and direct."]}, "run_times": {"this_calculation": ["PBE0 single point with band energies (8 atoms, 75 k-points, bands at 3 k-points): 52 s on 16 vCPUs (Intel Xeon)."]}}